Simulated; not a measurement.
{"formula": "La2Ag2O2SeS", "space_group": "P4mm", "property": "piezoelectric response", "method": {"name": "r²SCAN, from the Berry phases and stresses of strained cells, the Born charges and the vibrations at Γ, at 0 K", "program": "dft", "known_error": "In our tests of r²SCAN on three crystals like wurtzite, d₃₃ was 2 to 20% from the measured one, and a soft crystal's coefficients, or those whose electrons' and atoms' parts largely cancel, can be much further off."}, "notes": ["The coefficients are the independent ones of one domain, in Voigt's notation, with x along a and y in the plane of a and b. e is for a held strain, and d for a free crystal. Both change sign in the inverted crystal.", "The remaining notes are on the crystal's structure and ground state.", "r²SCAN puts Cu's and Ag's filled d levels too high, so such a compound's gap is typically 0.6 to 1.1 eV too narrow, and can close."], "caution": "Some of these results are doubtful; see the notes after them.", "structure": {"cell": {"a": 4.099, "c": 9.262}, "sites": [["Ag", "2c", 0.5, 0, 0], ["La", "1a", 0, 0, 0.3545], ["La", "1b", 0.5, 0.5, 0.6179], ["O", "2c", 0.5, 0, 0.4868], ["Se", "1a", 0, 0, 0.7983], ["S", "1b", 0.5, 0.5, 0.1865]], "relaxed_in": "r²SCAN", "starting_structure": "a calculated one from the Open Quantum Materials Database"}, "values": {"largest_longitudinal_e_C_per_m2": 0.19, "largest_longitudinal_d_pC_per_N": 2.6, "largest_shear_d_pC_per_N": 6.2, "size_of_hydrostatic_d_pC_per_N": 0.8, "largest_longitudinal_g_mV_m_per_N": 12.5, "largest_thickness_coupling_k2_percent": 0.1, "largest_shear_thickness_coupling_k2_percent": 0.5, "largest_clamped_film_e31f_C_per_m2": 0.19, "largest_harvesting_figure_GPa": 0.17, "e_C_per_m2": {"e15": 0.2, "e31": 0.06, "e33": 0.06}, "d_pC_per_N": {"d15": 6.2, "d31": 0.2, "d33": 0.4}, "elastic_constants_GPa": {"C11": 152, "C12": 53.7, "C13": 52.2, "C33": 92.0, "C44": 32.0, "C66": 47.7}}, "ground_state": {"method": "r²SCAN", "program": "dft", "energy_above_hull_meV_per_atom": 1, "magnetic_order": "none"}, "notes_on_the_results": {"notes": ["The longitudinal e is largest in size along any direction 52° from c, at +0.19 C/m². Of that, +0.01 comes from the electrons with the atoms held, and +0.18 from the atoms' shifts, to which the vibration at 88 cm⁻¹ (64% Se, 18% Ag and 17% La, by kinetic energy) gives +0.29.", "A plate's most nearly longitudinal thickness vibration has a coupling k² of up to 0.1%, with the plate's normal along (x, y, z) = (0.48, 0.48, 0.74). Along it, the static permittivity with the cell held is 21.3, and the stiffness against stretching is 116 GPa. A shear thickness vibration's k² is up to 0.5%, with the normal along any direction normal to c. Its motion is along (x, y, z) = (0.00, 0.00, 1.00) if the normal lies along x, with an e of 0.20 C/m² in size and a stiffness at zero field of 32.0 GPa. The static permittivity along that normal is 27.7.", "In a film that its substrate holds in the plane, the transverse coefficient e₃₁,f, which is the charge on its faces for a stretch in the plane, is up to 0.19 C/m² in size, with the film's normal along any direction 51° from c. With that normal, e₃₁,f is −0.19 C/m² for a stretch along (x, y, z) = (−0.62, 0.00, 0.78) if the normal lies between x and z, against −0.05 for one across that. Of the −0.19, +0.02 comes from the electrons with the atoms held, and −0.21 from the atoms' shifts, to which the vibration at 88 cm⁻¹ (64% Se, 18% Ag and 17% La, by kinetic energy) gives −0.40. The harvesting figure e₃₁,f²/ε is up to 0.17 GPa, with the normal along any direction 49° from c, where e₃₁,f is 0.18 C/m² in size and the film's relative permittivity is 22.7.", "In size, the largest longitudinal d is 2.6 pC/N, along any direction 53° from c. The largest voltage coefficient g of a plate with electrodes on its faces, which is d over the free crystal's permittivity, both along its normal, is 12.5 mV m/N, along any direction 48° from c. The largest shear coefficient of any cut is 6.2 pC/N in size, with the field along any direction normal to c, and the shear in a plane that contains the field. The hydrostatic coefficient, which is the polarisation that an equal pressure on all sides gives, is 0.8 pC/N in size. For a field along the polar axis, in whichever sense gives the larger result, the least of the three principal strain coefficients is 0.2 pC/N. That is no further from zero than its error of 0.8 pC/N, so its sign isn't settled."]}, "run_times": {"this_property": ["r²SCAN DFPT Γ-point phonons, permittivity and Born charges with their ground state (8 atoms, 100 k-points, further k-points of its own for the field's response): 62 s on 16 vCPUs (Intel Xeon).", "r²SCAN single point with Berry-phase polarisation, 5 runs (8 atoms, 256 k-points): 43 to 91 s each on 4 vCPUs (Intel Xeon), summing to 5.2 min.", "Together these used 38 vCPU-minutes."]}}